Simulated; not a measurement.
{"formula": "In4As3P", "space_group": "P-43m", "property": "surface energy and band edges", "of": {"face": "(1 1 1)", "terminations": ["half a plane of In, with As3P at 0.86 Å beneath it as cut", "half a plane of In, with As3P at 2.60 Å beneath it as cut"]}, "method": {"name": "r²SCAN+rVV10 on a slab", "program": "dft"}, "notes": ["The cut leaves half of one plane on each side, and a face that ends in a whole plane can have very different values.", "The cut breaks 11.1 In–As (2.63 Å) and 1.6 In–P (2.57 Å) bonds per nm², for the two new faces together.", "The slab's two sides differ, so its energy and stress are their means, and any pair of numbers is in the order of the terminations.", "The slab is bare and stoichiometric. A learned potential (PET-OMat) chose its cut."], "caution": "Some of these results are doubtful; see the notes after them.", "structure": {"cell": {"a": 6.032}, "sites": [["In", "4e", 0.246, 0.246, 0.246], ["As", "3c", 0, 0.5, 0.5], ["P", "1a", 0, 0, 0]], "relaxed_in": "r²SCAN+rVV10", "starting_structure": "an ordered model of a disordered alloy, made by putting other elements into a structure from the Materials Project or the Crystallography Open Database and relaxing it with the learned potential PET-OMat", "slab": {"atoms": 40, "thickness_A": 17.4, "surface_cell": {"a": 8.53, "b": 8.53, "gamma": 60.0}}}, "values": {"mean_surface_energy_J_per_m2": null, "ionisation_energy_eV": null, "electron_affinity_eV": null}, "ground_state": {"method": "r²SCAN+rVV10", "program": "dft", "energy_above_hull_meV_per_atom": 3, "magnetic_order": "none"}, "notes_on_the_results": {"notes": ["As cut, the slab seems to have an electric field inside, from a polar cut or from charge that passes between its sides, and it wasn't relaxed. Another termination of this face needn't have one. Such a field tilts a slab's levels, and makes its energy depend on its thickness. So its figures are unreliable, and none is given as a value.", "The remaining notes are on the crystal's structure and ground state.", "In r²SCAN+rVV10, a gap as narrow as this crystal's is often half the real one, or less."], "on_the_method": {"known_error": "None applies, since it gives no value."}}, "run_times": {"this_property": ["The learned potential PET-OMat, first guess at the structure, which DFT may not use (8 atoms): 9 s on 4 vCPUs (Intel Xeon).", "The learned potential PET-OMat, screening and relaxations of candidate slabs, 4 runs (at most 128 atoms): from 51 s (1 face) to 3.1 min (9 faces) on 16 vCPUs (AMD EPYC), summing to 5.9 min.", "r²SCAN+rVV10 single point, 14 runs (cell with vacuum): from 22 s (40 atoms, 16 k-points) to 5.0 min (64 atoms, 42 k-points) on 16 vCPUs (AMD EPYC), summing to 19 min.", "r²SCAN+rVV10 single point, 7 runs: from 11 s (8 atoms, 160 k-points) to 3.2 min (8 atoms, 1,134 k-points) on 4 vCPUs (AMD EPYC), summing to 6.5 min.", "r²SCAN+rVV10 relaxation in a fixed cell, 4 runs (cell with vacuum): from 32 s (24 atoms, 12 k-points, 4 steps) to 2.7 min (48 atoms, 8 k-points, 14 steps) on 16 vCPUs (AMD EPYC), summing to 5.7 min.", "r²SCAN+rVV10 single point with band energies, 2 runs (cell with vacuum): 63 s (40 atoms, 20 k-points, bands at 16 k-points) and 2.2 min (64 atoms, 15 k-points, bands at 14 k-points) on 16 vCPUs (AMD EPYC).", "r²SCAN+rVV10 single point with band energies (8 atoms, 5×5×5 k-mesh, bands at 1 k-point): 7 s on 4 vCPUs (AMD EPYC).", "HSE06 single point with band energies (8 atoms, 5×5×5 k-mesh, bands at 2 k-points): 32 s on 16 vCPUs (AMD EPYC).", "HSE06 single point, 2 runs (6 k-points, cell with vacuum): 5.1 min (24 atoms) and 41 min (48 atoms) on 16 vCPUs (AMD EPYC).", "Together these used 22 vCPU-hours.", "These runs were for 6 cuts of its faces together."]}}